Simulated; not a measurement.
{"formula": "GdNb2O6", "space_group": "P-1", "property": "Mössbauer parameters", "of": {"nucleus": "155Gd"}, "method": {"name": "r²SCAN", "program": "dft", "known_error": "In our tests its isomer shifts missed 17 measured ones by 0.02 mm/s on average, of a range of 0.7."}, "notes": ["The parameters are for atoms at rest. Velocities are for the γ ray of 86.5 keV. The coupling is eQVzz, for the ground level's tabulated quadrupole moment Q of +1270 mb (Stone, IAEA, INDC(NDS)-0833, 2021).", "The isomer shift is against a source in SmPd₃, from the density at the nucleus by a straight line that is fitted to the measured shifts of 17 sites. Thirteen of those sites are in closely related silicides, and none is in an oxide. In our tests on three metals, Vzz was 0.4 to 1.6 times the measured one.", "Spin–orbit coupling is left out, which can move the gradients at and beside Gd. In our tests it moved some heavy elements' by next to nothing, and Bi's in Bi₂Se₃ by over half.", "The gradients are those of the magnetic state, whose order, uneven filling of the orbitals or slight distortion can give a site a gradient or an asymmetry that the structure's symmetry forbids.", "The remaining notes are on the crystal's structure and ground state.", "r²SCAN can choose the wrong magnetic order, or give one to a crystal that really has none."], "caution": "The crystal's structure or ground state is in some doubt; see the notes after the results.", "values": {"sites": {"Gd": {"isomer_shift_mm_per_s": 0.58, "quadrupole_coupling_mm_per_s": 7.31, "Vzz_1e21_V_per_m2": 16.6, "asymmetry": 0.76, "Vzz_axis": "at 49° to its shortest bond (to O)"}}}, "structure": {"cell": {"a": 5.431, "b": 6.84, "c": 7.706, "alpha": 74.06, "beta": 69.78, "gamma": 69.94}, "sites": [["Gd", "2i", 0.0162, 0.0194, 0.2303], ["Nb", "2i", 0.2537, 0.367, 0.3477], ["Nb", "2i", 0.2774, 0.3827, 0.8364], ["O", "2i", 0.1386, 0.3871, 0.1218], ["O", "2i", 0.1653, 0.4347, 0.5976], ["O", "2i", 0.1891, 0.1127, 0.9096], ["O", "2i", 0.1971, 0.1021, 0.4414], ["O", "2i", 0.3416, 0.6902, 0.2308], ["O", "2i", 0.3662, 0.6947, 0.7431]], "relaxed_in": "r²SCAN", "starting_structure": "a calculated one from the Alexandria database"}, "ground_state": {"method": "r²SCAN", "program": "dft", "energy_above_hull_meV_per_atom": 86, "magnetic_order": "antiferromagnetic"}, "notes_on_the_results": {"notes": ["No hyperfine field is given, since in our tests at Eu and Gd its contact part was 3 to 8 times the whole measured field.", "The remaining notes are on the crystal's structure and ground state.", "The crystal's relaxation began in space group C2/m with 9 atoms in the primitive cell, and didn't keep that symmetry.", "Against the structure on which the magnetic orders were first compared, the lowest one's relaxation shifts atoms by up to 0.20 Å.", "Without a U, the gap in r²SCAN of a compound with moments on an open d shell can be several times too narrow."]}, "run_times": {"this_property": ["r²SCAN single point with electric field gradients (36 atoms, 200 k-points, spin-polarised): 2.3 min on 16 vCPUs (AMD EPYC)."]}}